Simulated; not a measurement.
{"fragment": "O", "formula": "O", "covered_by": "Si*, 21 in the cell, or 16.9 a nm²", "face": "tetragonal WSi₂(112)", "about": "Part of a network of reactions for the thermal atomic layer deposition of WSi2 on itself. The slab was cut from the crystal at rev-vdW-DF2's lattice (a = 3.226, c = 7.858 Å), and is 8.4 Å thick, with its lowest 57% of atoms held and Si outermost. In rev-vdW-DF2 it had the lowest surface energy of 19 endings of 9 low-index faces that aren't polar, each in its smallest cell, at chemical potentials midway between those of the film's equilibria with its two neighbouring solids. In rev-vdW-DF2's tests of this slab with Cl, CO and an adatom, a finer k-mesh than the energies' moved an energy of adsorption by up to 0.005 eV (0.3%), a wider cell (where the site was the same) by 0.04 eV (2.4%), and more held layers by 0.09 eV (5.5%), where the percentages are of those energies' mean size. Its outer atoms shift off their symmetric places, in patterns that lie within 0.02 eV a cell of one another. The film is taken to be this form of the crystal, though it may grow in another, or be amorphous.", "method": "Plane-wave PAW DFT in our DFT code. rev-vdW-DF2 made the structures and vibrations, from starts that learned potentials proposed, and r²SCAN+rVV10, optB88-vdW and RPBE are single points on those structures. optB88-vdW is close kin to rev-vdW-DF2, so their agreement shows little. RPBE has no dispersion, so it binds large fragments too weakly, to the slab and to each other. A star marks what is adsorbed. Energies are electronic, with no zero-point energy unless they say so. PET-MAD ran with D3 dispersion. The slab is W24Si60, with its lowest 48 atoms held, in a cell of 1.24 nm² by 25 Å, with a dipole correction. Its k-mesh is 2×2 shifted for structures and 3×3 for energies, which are extrapolated from a Gaussian smearing of 0.2 eV. Each energy had a search for lower electronic states. rev-vdW-DF2's also tested for a magnet, and the other methods have spin only where it found one. In a bond or a structure the slab's atoms are marked (s) and the layer's (l), and z is from the slab's highest atom under the layer alone. Atoms count as bonded within 1.22 times the sum of their covalent radii plus 0.1 Å, and hollows of different stacking aren't told apart. Wavenumbers are with the slab held still, so by the reduced mass the stretch of a bond to one of its atoms is too low, by up to about half where that atom is much the lighter. The layer is held still too, so the stretch of a heavy atom's bond to one of its light atoms can be several times too low. The layer serves as the surface. Its atoms stay near their places in the lowest arrangement found in which all touch the slab, and none of the slab's moves by over about 1.8 Å. Each energy is taken against that layer alone. Whatever the equation names is added to the whole layer. Whether such a layer would form, or last at a process's temperature, isn't tested here.", "the_layer_alone_in_rev-vdW-DF2": {"copies_by_their_bonds": {"Si to 1 Si": 10, "Si to 2 Si and 1 W": 6, "Si to 1 Si and 1 W": 2, "Si to 3 Si and 1 W": 1, "Si to 4 Si and 1 W": 1, "no bond to the slab": 1}, "contacts_of_bonding_length_between_copies": {"Si–Si": 33}, "it_rebuilds_the_face": "It moves atoms of the slab by up to about 1.3 Å."}, "known_errors": ["Against 9 binding energies of H, O and small molecules on Ru, Rh and Ir, derived from measurements, the mean absolute error was 0.33 eV (29% of the mean size) in rev-vdW-DF2, 0.49 (43%) in r²SCAN+rVV10, 0.33 (29%) in optB88-vdW and 0.29 (25%) in RPBE. In rev-vdW-DF2, all of them were too strong. RPBE's error is mostly that of NH₃ and two alkanes, which it binds too weakly or not at all. In rev-vdW-DF2, 7 differences between them of over 0.2 eV (0.61 on average) were 25% off, and 100% had the right sign. So rev-vdW-DF2 missed our pass mark (0.2 eV and 25%, with differences under 50% off and 85% right in sign). Trends between faces are barely tested. No measured case had a halogen, a precursor or a large ligand, or was on Mo or a compound.", "That check is of clean faces. Among spectators only two values were checked, water's binding among O on Ru and CO's barrier to burning among O on Rh (with 0.44 of a layer, against the measured 0.5), and the mean absolute error was 0.18 eV (20% of the mean size) in rev-vdW-DF2, 0.33 (37%) in r²SCAN+rVV10, 0.18 (21%) in optB88-vdW and 0.27 (30%) in RPBE. These are too few for a pass.", "A lower arrangement may exist. A fragment that is no step's reactant has seldom had such a start.", "Of 161 random states and tops on covered faces, a search twice as long from another seed found one lower by over 0.1 eV for 29 (18%), by 1.12 eV at most, and only a higher one for 25. It found one for 1 of the 2 that had none.", "In 14 random cases with no spin in the narrower cells, VASP's r²SCAN+rVV10 gave the saddles' heights over their two ends within 0.008 eV of this program's on average (1.0% of their mean size), and 0.04 eV at worst."], "search": "The learned potential PET-MAD relaxed 32 starts. Another learned potential relaxed the lowest again, with more starts. DFT relaxed 4 of the proposed structures.", "reaction": "H2O(g) → O* + H2(g)", "its_energy_eV": {"covered": {"rev-vdW-DF2": -1.62, "r²SCAN+rVV10": -1.77, "optB88-vdW": -1.74, "RPBE": -1.29, "range": "0.48 eV, 30% of their mean size (0.15 eV without RPBE)", "signs": "agree"}, "clean": {"rev-vdW-DF2": -0.95, "r²SCAN+rVV10": -1.07, "optB88-vdW": -1.07, "RPBE": -0.55}}, "rise_from_the_clean_face_eV": {"rev-vdW-DF2": -0.67, "r²SCAN+rVV10": -0.7, "optB88-vdW": -0.68, "RPBE": -0.73, "range": "0.06 eV, 9% of their mean size (0.03 eV without RPBE)", "signs": "agree"}, "in_rev-vdW-DF2": {"bonded": "O to 2 Si", "bonded_on_the_clean_face": "O to 2 Si", "bonds_to_the_slab_Å": {"O1–Si(l)": [1.69, 1.69]}, "bader_charge_e": -1.62, "work_function_eV": {"the_layer_alone": 4.63, "with_it": 4.72}, "wavenumbers_cm-1": "219 530 633", "structure_Å": "O1 0.00 0.00 3.26; Si(l) -0.38 1.53 2.64; Si(l) 0.65 -0.98 2.04"}, "doubts": ["Some of these results are doubtful; see the notes after them."], "notes_on_the_results": {"doubts": ["O* moves distant atoms of the slab or the layer by up to 0.45 Å, so its energy may include a change of the face itself.", "O* on the clean face moves distant atoms of the slab by up to 0.49 Å, so its energy may include a change of the face itself."]}, "run_times": ["a search for a fragment's layers with the learned potential PET-MAD (113 atoms): 3,032 s on 16 vCPUs (AMD EPYC).", "anneals by molecular dynamics, and relaxations with a learned potential, and not DFT (105 atoms): 112 s on one shared H100.", "relaxations with a learned potential, and not DFT, 2 runs (105 to 106 atoms): 2 to 8 s each on one shared H100.", "rev-vdW-DF2 relaxation of a slab in our DFT code, 9 runs (105 to 106 atoms): 59 to 127 s each on 16 vCPUs (AMD EPYC).", "rev-vdW-DF2 single point on a slab in our DFT code, with a search for lower electronic states, 5 runs (105 to 106 atoms): 17 to 296 s each on 16 vCPUs (AMD EPYC).", "a search for a fragment's poses with the learned potential PET-MAD (106 atoms): 83 s on 16 vCPUs (AMD EPYC).", "r²SCAN+rVV10 single point on a slab in our DFT code, with a search for lower electronic states, 3 runs (105 to 106 atoms): 144 to 188 s each on 16 vCPUs (AMD EPYC, Intel Xeon).", "optB88-vdW single point on a slab in our DFT code, with a search for lower electronic states, 3 runs (105 to 106 atoms): 38 to 63 s each on 16 vCPUs (AMD EPYC, Intel Xeon).", "RPBE single point on a slab in our DFT code, with a search for lower electronic states, 3 runs (105 to 106 atoms): 25 to 37 s each on 16 vCPUs (AMD EPYC).", "rev-vdW-DF2 force constants of an adsorbate by finite differences in our DFT code (106 atoms): 75 s on 16 vCPUs (AMD EPYC)."]}